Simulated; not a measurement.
{"fragment": "CH2CHCCH", "formula": "C4H4", "face": "CoAl(110)", "about": "Part of a network of reactions for the thermal atomic layer deposition of CoAl on itself. The slab was cut from the crystal at rev-vdW-DF2's lattice (a = 2.839 Å), and is 6.2 Å thick, with its lowest 50% of atoms held and Al and Co outermost. It's the face that NiAl and RhAl have lowest in rev-vdW-DF2, and its surface energy is 5% above that of CoAl's own lowest, (210), at the middle of the film's range of chemical potentials. In rev-vdW-DF2's tests of this slab with Cl, CO and an adatom, a finer k-mesh than the energies' moved an energy of adsorption by up to 0.02 eV (0.8%), a wider cell (where the site was the same) by 0.006 eV (0.3%), and more held layers by 0.04 eV (1.9%), where the percentages are of those energies' mean size. The clean slab has no moment in rev-vdW-DF2, but r²SCAN+rVV10 has a magnetic state that is 41 meV an atom lower, which isn't used.", "method": "Plane-wave PAW DFT. rev-vdW-DF2 made the structures and vibrations, from starts that learned potentials proposed, and r²SCAN+rVV10, optB88-vdW and RPBE are single points on those structures. optB88-vdW is close kin to rev-vdW-DF2, so their agreement shows little, and RPBE has no dispersion, so it binds large fragments too weakly. A star marks what is adsorbed. Each fragment is alone in its cell on a clean face, where a film that grows is crowded and rough. Energies are electronic, with no zero-point energy unless they say so. The slab is Al32Co32, with its lowest 32 atoms held, in a cell of 0.91 nm² by 22.5 Å, with a dipole correction. Its k-mesh is 2×2 shifted for structures and 3×3 shifted for energies, which are extrapolated from a Gaussian smearing of 0.2 eV. Each energy had a search for lower electronic states. rev-vdW-DF2's also tested for a magnet, and the other methods have spin only where it found one. Free molecules and solids were relaxed in rev-vdW-DF2 too, in cells and meshes of their own, and each method has one cutoff for them and the slab. Atoms count as bonded within 1.22 times the sum of their covalent radii plus 0.1 Å, and hollows of different stacking aren't told apart. Wavenumbers are with the slab held still, so by the reduced mass the stretch of a bond to one of its atoms is too low, by up to about half where that atom is much the lighter.", "search": "The learned potential PET-MAD relaxed 112 starts, which were made by docking it at random sites. It then tried 64 changes to the lowest. Another learned potential relaxed 144 more starts. DFT relaxed 5 of the proposed structures.", "known_errors": ["Against 9 binding energies of H, O and small molecules on Ru, Rh and Ir, derived from measurements, the mean absolute error was 0.33 eV (29% of the mean size) in rev-vdW-DF2, 0.49 (43%) in r²SCAN+rVV10, 0.33 (29%) in optB88-vdW and 0.29 (25%) in RPBE. In rev-vdW-DF2, all of them were too strong. RPBE's error is mostly that of NH₃ and two alkanes, which it binds too weakly or not at all. In rev-vdW-DF2, 7 differences between them of over 0.2 eV (0.61 on average) were 25% off, and 100% had the right sign. So rev-vdW-DF2 missed our pass mark (0.2 eV and 25%, with differences under 50% off and 85% right in sign). Trends between faces are barely tested. No measured case had a halogen, a precursor or a large ligand, or was on Mo or a compound.", "A random 75 early fragments were searched again, about three times as hard and from another seed. In rev-vdW-DF2 that found a state over 0.1 eV lower (3% of a mean formation energy) in 6 of them, by at most 0.8 eV. The larger ones among them had had about 50 to 65 starts on PET-MAD, where later ones have 112."], "adsorption_energy_eV": {"reaction": "CH2CHCCH(g) → CH2CHCCH*", "rev-vdW-DF2": -3.13, "r²SCAN+rVV10": -3.69, "optB88-vdW": -2.86, "RPBE": -1.84, "range": "1.85 eV, 64% of their mean size (0.83 eV without RPBE)", "signs": "agree"}, "formation_energy_eV": {"reaction": "4 CH4(g) → CH2CHCCH* + 6 H2(g)", "rev-vdW-DF2": 3.77, "r²SCAN+rVV10": 3.94, "optB88-vdW": 3.93, "RPBE": 5.28, "range": "1.51 eV, 36% of their mean size (0.17 eV without RPBE)", "signs": "agree"}, "desorption": {"about": "Whole, by detailed balance with an ideal gas, assuming that every collision sticks with no barrier, on 15 sites a nm². It may react sooner. The adsorbate's atoms vibrate harmonically on a rigid slab, with imaginary modes and those under 50 cm⁻¹ raised to that, which understates the entropy of what is loosely bound.", "°C": [200, 300, 400], "rev-vdW-DF2_zero_point_change_on_adsorbing_eV": 0.01, "free_energy_of_adsorption_at_10_Pa_eV": {"rev-vdW-DF2": [-1.68, -1.37, -1.06], "r²SCAN+rVV10": [-2.23, -1.92, -1.62], "optB88-vdW": [-1.41, -1.1, -0.8], "RPBE": [-0.39, -0.08, 0.22]}, "log10_rate_constant_per_s": {"rev-vdW-DF2": [-13.9, -8.0, -4.0], "r²SCAN+rVV10": [-19.7, -12.9, -8.1], "optB88-vdW": [-11.0, -5.7, -2.0], "RPBE": [-0.1, 3.3, 5.7], "range": [19.6, 16.2, 13.8], "range_without_RPBE": [8.7, 7.2, 6.1]}}, "in_rev-vdW-DF2": {"bonded": "C to 2 Al and 1 Co (×2); C to 1 Co; C to 1 Al and 2 Co; H to 1 Co", "bonds_to_the_slab_Å": {"C1–Co(s)": [1.94], "C1–Al(s)": [2.22, 2.26], "C3–Co(s)": [1.94], "C3–Al(s)": [2.15, 2.22], "C4–Co(s)": [2.02], "C6–Co(s)": [2.16, 2.24], "C6–Al(s)": [2.3], "H7–Co(s)": [1.78]}, "own_bonds_Å": {"C1–H2": 1.1, "C1–C3": 1.39, "C3–C4": 1.42, "C4–H5": 1.09, "C4–C6": 1.45, "C6–H7": 1.16, "C6–H8": 1.11}, "bader_charge_e": -1.63, "bader_charges_e": {"C1": -0.54, "H2": 0.07, "C3": -0.75, "C4": -0.06, "H5": 0.06, "C6": -0.45, "H7": 0.01, "H8": 0.03}, "work_function_eV": {"clean": 5.0, "with_it": 4.2}, "d_band_centre_of_the_bonded_atoms_when_clean_eV": -0.72, "largest_move_of_a_slab_atom_Å": 0.2, "wavenumbers_cm-1": "176 252 262 288 314 410 456 550 568 726 798 811 901 1034 1051 1071 1113 1264 1318 1497 2296 2914 2975 3044", "poses_and_their_eV_above_it_on_the_structures_mesh": [["C to 2 Al and 1 Co (×2); C to 1 Co; C to 1 Al and 2 Co; H to 1 Co", 0.0], ["C to 1 Al and 2 Co; C to 1 Al and 1 Co (×2); C to 1 Al", 0.06], ["C to 1 Al and 2 Co (×2)", 0.19], ["C to 1 Al and 2 Co (×2); C to 1 Al; C to 1 Al and 1 Co; H to 1 Co", 0.21], ["C to 1 Al and 2 Co (×2); C to 1 Al and 1 Co (×2)", 0.4]], "structure_Å": "C1 0.00 0.00 1.38; H2 -0.43 0.21 2.37; C3 1.09 -0.86 1.32; C4 2.00 -1.74 1.97; H5 2.75 -1.41 2.69; C6 1.88 -3.13 1.58; H7 0.82 -3.58 1.67; H8 2.60 -3.78 2.12; Al(s) 1.53 0.79 -0.09; Al(s) -0.30 -1.60 -0.14; Co(s) -0.96 0.76 -0.13; Co(s) 2.24 -1.62 -0.03; Al(s) 3.21 -3.98 -0.10; Co(s) 0.71 -3.86 -0.08"}, "run_times": ["a search for a fragment's poses with the learned potential PET-MAD (72 atoms): 355 s on 16 vCPUs (AMD EPYC).", "relaxations with a learned potential, and not DFT (72 atoms): 17 s on one shared H100.", "rev-vdW-DF2 relaxation of a slab, 6 runs (64 to 72 atoms): 17 to 90 s each on 16 vCPUs (AMD EPYC).", "rev-vdW-DF2 single point on a slab, with a search for lower electronic states, 4 runs (64 to 72 atoms): 11 to 475 s each on 16 vCPUs (AMD EPYC).", "r²SCAN+rVV10 single point on a slab, with a search for lower electronic states, 2 runs (64 to 72 atoms): 62 to 82 s each on 16 vCPUs (AMD EPYC).", "optB88-vdW single point on a slab, with a search for lower electronic states, 2 runs (64 to 72 atoms): 23 to 39 s each on 16 vCPUs (AMD EPYC).", "RPBE single point on a slab, with a search for lower electronic states, 2 runs (64 to 72 atoms): 15 to 37 s each on 16 vCPUs (AMD EPYC).", "rev-vdW-DF2 force constants of an adsorbate by finite differences in the DFT code, 2 runs (72 atoms): 257 to 292 s each on 16 vCPUs (AMD EPYC)."]}